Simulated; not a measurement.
{"formula": "VNi4Ga3", "space_group": "P4/mmm", "property": "magnetic moments under pressure", "method": {"name": "r²SCAN, from cells of slightly less and more volume with the shape and atoms relaxed, at 0 K", "program": "dft", "known_error": "In our tests of r²SCAN on three strongly magnetic metals, the net moment's fall with pressure was within 12% of the measured one in two of them, but three times too small in YFe₂, and in 29 crystals whose d ln m/d ln V was 1 or more, another meta-GGA found no magnetic order in half, and typically differed by a factor of two in the rest."}, "notes": ["The remaining notes are on the crystal's structure and ground state.", "r²SCAN can give a metal moments that are too large, or that the real one lacks, and can choose the wrong order."], "caution": "The crystal's structure or ground state is in some doubt; see the notes after the results.", "structure": {"cell": {"a": 2.815, "c": 12.096}, "sites": [["V", "1a", 0, 0, 0], ["Ni", "2h", 0.5, 0.5, 0.1306], ["Ni", "2h", 0.5, 0.5, 0.3778], ["Ga", "1b", 0, 0, 0.5], ["Ga", "2g", 0, 0, 0.2521]], "relaxed_in": "r²SCAN", "starting_structure": "a calculated one from the Alexandria database"}, "values": {"log_moment_slope_with_log_volume": 1.82, "hydrostatic_bulk_modulus_GPa": 180}, "ground_state": {"method": "r²SCAN", "program": "dft", "energy_above_hull_meV_per_atom": 56, "magnetic_order": "antiferromagnetic", "kind_of_order_is_decided_in_this_method": false}, "notes_on_the_results": {"notes": ["With 2% less and more volume (steps of 0.02 in ln V), and the shape and atoms relaxed, in the same magnetic order, the pressure changes by +3.77 and −3.42 GPa, which is a bulk modulus of 180 GPa. Each 1% of volume changes a by 0.36% and c by 0.27%.", "The integral of the spin density's size, which is 0.28 μB per atom, changes by −3.47% when squeezed and by +3.81% when stretched, so d ln m/d ln V is 1.82.", "The remaining notes are on the crystal's structure and ground state.", "The magnetic order is undecided, since the lowest states are too close to rank with confidence."]}, "run_times": {"this_property": ["r²SCAN relaxation in a fixed cell, 5 runs (16 atoms, 450 k-points, spin-polarised): from 27 s (1 step) to 47 s (3 steps) on 16 vCPUs (Intel Xeon), summing to 3.1 min."]}}